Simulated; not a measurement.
{"formula": "BaRuO5", "space_group": "R-3c", "property": "orbital make-up of the electronic states", "method": {"name": "r²SCAN, with Löwdin's projections of the states", "program": "our DFT code", "known_error": "In our tests on 61 crystals, our DFT code and VASP agreed within 0.05 eV on a centre and 1 point on a share nine times in ten, but another choice of orbitals often changes a share by 10 to 60% of itself, and typically moves a centre by 0.1 eV, or by 0.3 for an early metal's d and 0.7 for a metal's p."}, "notes": ["Our DFT code projects the states on free atoms' orbitals, made orthogonal by Löwdin's method, and our own script averages over energy, so counts and shares are approximate.", "A shell's centre is the mean energy of the middle 80% of its filled states, over all its element's atoms, and its marks are the means around their 10% and 90% points. Its count includes its share of the bonds, so a formally empty shell has one too.", "What a shell has below the lowest energy that is counted, as in the 2s bands of N, O and F, is left out, so its count can be short.", "Energies are from the valence-band top, and states are counted down to −12 eV, or −17 for Ba 5p. A shell may have gaps between its marks, so its centre is a mean and needn't be a level. Weight in a distant band can pull a mark far out, and the centre too.", "The shares of the highest filled and the lowest empty state are means over any states that are degenerate with them. Those within 0.3 eV can differ, since a flatter band nearby can outweigh that state.", "The rest of the states lies in shells that aren't named, such as most elements' outer s, or in no orbital, as between the atoms. Most metals' empty p shells aren't projected on, so their neighbours' counts and shares take in part of that weight.", "The empty d shell of Ba is projected on for the shares, and not for the counts.", "The d shell of Ba is wide enough to take in part of the neighbours' states, so its weight in the filled states can be too high.", "These states are calculated without spin–orbit coupling, which would split Ba 5p.", "The remaining notes are on the crystal's structure and ground state.", "The gap in r²SCAN is typically 20 to 30% too narrow, by our tests."], "structure": {"cell": {"a": 9.617, "c": 26.03}, "sites": [["Ba", "6b", 0, 0, 0], ["Ba", "12c", 0, 0, 0.1633], ["Ru", "18e", 0.355, 0, 0.25], ["O", "18e", 0.1723, 0, 0.25], ["O", "36f", 0.0036, 0.4444, 0.3092], ["O", "36f", 0.0843, 0.2016, 0.9173]], "relaxed_in": "r²SCAN", "starting_structure": "a calculated one from the Materials Project"}, "values": {"filled_shells": {"Ba 5p": {"electrons_per_atom": 5.9, "centre_eV": -10.08, "lower_mark_eV": -10.3, "upper_mark_eV": -8.7}, "Ru 4d": {"electrons_per_atom": 5.0, "centre_eV": -5.52, "lower_mark_eV": -5.8, "upper_mark_eV": -5.3}, "O 2p": {"electrons_per_atom": 4.7, "centre_eV": -2.07, "lower_mark_eV": -5.6, "upper_mark_eV": -0.4}}, "shares_within_0.3_eV_of_the_valence_band_top_percent": {"O 2p": 97, "Ru 4d": 1, "Ba 5d": 1, "the rest": 1}, "shares_within_0.3_eV_of_the_conduction_band_bottom_percent": {"O 2p": 54, "Ru 4d": 39, "Ba 5d": 4, "the rest": 3}, "shares_of_the_highest_filled_state_percent": {"O 2p": 98, "the rest": 1}, "shares_of_the_lowest_empty_state_percent": {"O 2p": 52, "Ru 4d": 40, "Ba 5d": 1, "the rest": 8}}, "ground_state": {"method": "r²SCAN", "program": "our DFT code", "energy_above_hull_meV_per_atom": 126, "magnetic_order": "none"}, "notes_on_the_results": {"notes": ["The highest energy at which Ba 5p holds most of the states is −9.63 eV, and the next band begins 3.60 eV above that."]}, "run_times": {"this_property": ["Our DFT code, r²SCAN single point with density of states, 2 runs (42 atoms, 4×4×4 k-mesh, 7×7×7 k-mesh for the density of states): 75 s each on 16 vCPUs (AMD EPYC).", "Of these, the runs added for the analysis of the shells (methods run: r²SCAN) used 20 vCPU-minutes.", "Of these, the runs added for the analysis of the band edges (methods run: r²SCAN) used 20 vCPU-minutes.", "A calculation may also rest on runs that weren't added for it."]}}